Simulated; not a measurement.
{"formula": "MgAlVS4", "space_group": "Imma", "property": "orbital make-up of the electronic states", "method": {"name": "r²SCAN, with Löwdin's projections of the states", "program": "our DFT code", "known_error": "In our tests on 61 crystals, our DFT code and VASP agreed within 0.05 eV on a centre and 1 point on a share nine times in ten, but another choice of orbitals often changes a share by 10 to 60% of itself, and typically moves a centre by 0.1 eV, or by 0.3 for an early metal's d and 0.7 for a metal's p."}, "notes": ["Our DFT code projects the states on free atoms' orbitals, made orthogonal by Löwdin's method, and our own script averages over energy, so counts and shares are approximate.", "A shell's centre is the mean energy of the middle 80% of its filled states, over all its element's atoms, and its marks are the means around their 10% and 90% points. Its count includes its share of the bonds, so a formally empty shell has one too.", "Energies are from the valence-band top, and states are counted down to −17 eV. A shell may have gaps between its marks, so its centre is a mean and needn't be a level. Weight in a distant band can pull a mark far out, and the centre too.", "The shares of the highest filled and the lowest empty state are means over any states that are degenerate with them. Those within 0.3 eV can differ, since a flatter band nearby can outweigh that state.", "The rest of the states lies in shells that aren't named, such as most elements' outer s, or in no orbital, as between the atoms. Most metals' empty p shells aren't projected on, so their neighbours' counts and shares take in part of that weight.", "The remaining notes are on the crystal's structure and ground state.", "r²SCAN can choose the wrong magnetic order, or give one to a crystal that really has none."], "caution": "The crystal's structure or ground state is in some doubt; see the notes after the results.", "structure": {"cell": {"a": 7.127, "b": 7.147, "c": 10.489}, "sites": [["Mg", "4e", 0, 0.25, 0.6221], ["Al", "4a", 0, 0, 0], ["V", "4c", 0.25, 0.25, 0.25], ["S", "8h", 0, 0.0161, 0.2329], ["S", "8i", 0.2269, 0.25, 0.0132]], "relaxed_in": "r²SCAN", "starting_structure": "a calculated one from the Alexandria database"}, "values": {"filled_shells": {"Al 3p": {"electrons_per_atom": 1.7, "centre_eV": null, "lower_mark_eV": null, "upper_mark_eV": -2.2}, "V 3d": {"electrons_per_atom": 3.5, "centre_eV": -1.6, "lower_mark_eV": -5.0, "upper_mark_eV": -0.1}, "S 3p": {"electrons_per_atom": 4.9, "centre_eV": -2.81, "lower_mark_eV": -5.0, "upper_mark_eV": -1.2}}, "shares_within_0.3_eV_of_the_valence_band_top_percent": {"V 3d": 74, "S 3p": 21, "Al 3p": 1, "the rest": 4}, "shares_within_0.3_eV_of_the_conduction_band_bottom_percent": {"V 3d": 83, "S 3p": 12, "the rest": 5}, "shares_of_the_highest_filled_state_percent": {"V 3d": 74, "S 3p": 19, "Al 3p": 4, "the rest": 3}, "shares_of_the_lowest_empty_state_percent": {"V 3d": 88, "S 3p": 6, "the rest": 6}}, "ground_state": {"method": "r²SCAN", "program": "our DFT code", "energy_above_hull_meV_per_atom": 38, "magnetic_order": "antiferromagnetic"}, "notes_on_the_results": {"notes": ["Part of Al 3p lies far down, among the s bands, which pull its lower mark down to −13.1 eV, and can pull its centre too, which comes out at −7.43 eV, so neither is given as a value.", "The remaining notes are on the crystal's structure and ground state.", "In rougher runs, whose k-points may differ, another magnetic order lies only 3.7 meV per V above the one that is given, and has a gap in r²SCAN that is about 0.3 eV wider.", "Calculated moments can open a gap as narrow as this crystal's in one that is really a metal, as r²SCAN's do in TaSe₂, though a real gap may also be wider."]}, "run_times": {"this_property": ["Our DFT code, r²SCAN single point with density of states (28 atoms, 48 k-points, 384-point k-mesh for the density of states, spin-polarised): 64 s on 16 vCPUs (AMD EPYC)."]}}